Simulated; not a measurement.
{"formula": "Sr8NiRh2", "space_group": "P-1", "property": "magnetic ground state among collinear orders", "method": {"name": "r²SCAN", "program": "dft", "known_error": "On metals with no moment on V to Ni or in an f shell in our tests, it told rightly whether a magnet has a net moment or is an antiferromagnet in 4 of 7, gave moments to 7 of 18 that have no magnetic order, and made weak magnets' moments several times too large. Its competing phases and elements may have used any of our builds. Put on one zero, their energies agreed within 0.13 meV per atom in nine of ten, but about one magnetic run in fifty ended in another state."}, "notes": ["The moments are spins alone, and a site's is that within a sphere whose radius is about 0.4 of its atom's shortest bond.", "The polarisation is averaged over about 0.1 eV."], "caution": "Some of these results are doubtful; see the notes after them.", "structure": {"cell": {"a": 6.644, "b": 7.991, "c": 8.451, "alpha": 77.75, "beta": 88.5, "gamma": 81.58}, "sites": [["Sr", "2i", 0.1978, 0.1862, 0.7036], ["Sr", "2i", 0.22, 0.1611, 0.2174], ["Sr", "2i", 0.268, 0.6681, 0.0832], ["Sr", "2i", 0.3162, 0.6674, 0.5822], ["Ni", "1a", 0, 0, 0], ["Rh", "2i", 0.1409, 0.4543, 0.3984]], "relaxed_in": "r²SCAN", "starting_structure": "a calculated one from the Alexandria database"}, "values": {"magnetic_order": "ferromagnetic", "kind_of_order_is_decided_in_this_method": false, "net_moment_μB_per_formula_unit": 0.52, "magnetisation_T": 0.014, "site_moments_μB": {"Rh": [0.1, 0.05]}, "spin_polarisation_at_fermi_level_percent": 9, "list_of_orders": [{"order": "parallel spins", "energy_meV_per_magnetic_atom": -12.8}, {"order": "no moments", "energy_meV_per_magnetic_atom": 0}]}, "ground_state": {"method": "r²SCAN", "program": "dft", "energy_above_hull_meV_per_atom": 101}, "notes_on_the_results": {"notes": ["By their coarse meshes of k-points, the list's energies can be several meV off.", "The magnetic order is undecided, since a rougher run with opposed spins, which are slight within the atomic spheres, ended near or below parallel spins and wasn't followed up. The values are for the lowest of the other states. DFT often gives a metal weak moments that the real one lacks, so this one's may not be real.", "No state is clearly lower than this one, of those found from seven collinear starts. The list's distances and energies, per magnetic atom, are from rougher runs with fewer k-points, on the structure relaxed from parallel spins. With the two compared states relaxed and with the full k-points, the best other state lies 12.7 meV per magnetic atom higher. Most of the moment lies outside the spheres of the atoms that count as magnetic, so these energies aren't couplings between those atoms' spins. One rougher run, whose opposed spins are slight within the atomic spheres, ended 3.3 meV per magnetic atom above parallel spins, and isn't counted among the other states. So parallel spins may lead by less or not at all. The atoms that count as magnetic here are half of the Rh."]}}